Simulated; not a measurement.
{"formula": "Ba3Ga2Ge4O14", "space_group": "P321", "property": "band gap under pressure", "method": {"name": "r²SCAN, from cells of slightly less and more volume with the shape and atoms relaxed, at 0 K", "program": "dft", "known_error": "In our tests of r²SCAN on nine mostly stiff crystals without moments, the gap's dE/d ln V was on average 1.0 eV from the measured one and its dE/dP 7 meV per GPa, though a soft crystal's error per GPa can be many times that."}, "notes": ["The remaining notes are on the crystal's structure and ground state.", "The gap in r²SCAN is typically 20 to 30% too narrow, by our tests."], "structure": {"cell": {"a": 8.617, "c": 5.009}, "sites": [["Ba", "3e", 0.4278, 0, 0], ["Ga", "2d", "1/3", "2/3", 0.5015], ["Ge", "1a", 0, 0, 0], ["Ge", "3f", 0.7559, 0, 0.5], ["O", "2d", "1/3", "2/3", 0.8537], ["O", "6g", 0.0975, 0.2042, 0.7706], ["O", "6g", 0.1649, 0.7177, 0.3532]], "relaxed_in": "r²SCAN", "starting_structure": "a calculated one from the Open Quantum Materials Database"}, "values": {"gap_slope_with_pressure_meV_per_GPa": 45.5, "gap_slope_with_log_volume_eV": -5.05, "least_direct_gap_slope_with_log_volume_eV": -5.0, "hydrostatic_bulk_modulus_GPa": 111}, "ground_state": {"method": "r²SCAN", "program": "dft", "energy_above_hull_meV_per_atom": 14, "band_gap_eV": 3.18, "magnetic_order": "none"}, "notes_on_the_results": {"notes": ["With 2% less and more volume (steps of 0.02 in ln V), and the shape and atoms relaxed, the pressure changes by +2.32 and −2.12 GPa, which is a bulk modulus of 111 GPa. Each 1% of volume changes a by 0.34% and c by 0.33%.", "The r²SCAN gap changes by +100 meV when squeezed and by −102 meV when stretched, so dE/d ln V is −5.05 eV and dE/dP is 45.5 meV per GPa.", "The least direct gap changes by +99 meV when squeezed and by −101 meV when stretched, so its dE/d ln V is −5.00 eV and its dE/dP is 45.0 meV per GPa."]}, "run_times": {"this_property": ["r²SCAN relaxation in a fixed cell, 5 runs (23 atoms, 180 k-points): from 19 s (2 steps) to 30 s (4 steps) on 16 vCPUs (AMD EPYC), summing to 2.0 min.", "r²SCAN single point with band energies, 3 runs (23 atoms, 36 k-points, bands at 16 k-points): 20 to 22 s each on 4 vCPUs (AMD EPYC), summing to 63 s.", "Together these used 36 vCPU-minutes."]}}